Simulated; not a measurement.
{"formula": "AgAu2Zn2", "space_group": "C2/m", "property": "Mössbauer parameters", "of": {"nucleus": "197Au"}, "method": {"name": "r²SCAN", "program": "dft", "known_error": "Those of linear gold(I) were 11 to 38% too small, and those of square-planar gold(III) up to 1.9 mm/s off, most of all where the measured one is near zero."}, "notes": ["Spin–orbit coupling is left out, which can move the gradients at and beside Au. In our tests it moved some heavy elements' by next to nothing, and Bi's in Bi₂Se₃ by over half."], "structure": {"cell": {"a": 8.555, "b": 4.081, "c": 5.978, "beta": 129.85}, "sites": [["Ag", "2a", 0, 0, 0], ["Au", "4i", 0.2098, 0, 0.6374], ["Zn", "4i", 0.4167, 0, 0.2199]], "relaxed_in": "r²SCAN", "starting_structure": "a calculated one from the Alexandria database"}, "values": {"sites": {"Au": {"isomer_shift_mm_per_s": null, "quadrupole_splitting_mm_per_s": -0.7, "Vzz_1e21_V_per_m2": -6.19, "asymmetry": 0.66, "Vzz_axis": "towards a neighbouring Au"}}}, "ground_state": {"method": "r²SCAN", "program": "dft", "energy_above_hull_meV_per_atom": 26, "magnetic_order": "none"}, "notes_on_the_results": {"notes": ["The parameters are for atoms at rest. Velocities are for the γ ray of 77.3 keV. The splitting has the sign of eQVzz, for the ground level's tabulated quadrupole moment Q of +547 mb (Stone, IAEA, INDC(NDS)-0833, 2021).", "At Au the isomer shift comes out as +1.71 mm/s.", "By Löwdin's projections in the DFT code, Au's d orbitals hold 9.78 electrons, and dxy + dx²−y² − (dxz + dyz)/2 − dz² is 0.00, with z along the axis of Vzz. These counts move charge from anions to cations, so they compare only between sites with like neighbours, and to about 0.03 electron. A positive imbalance makes Vzz more positive, but uneven p orbitals, which aren't counted, often outweigh it.", "The isomer shift is against a source in Pt, from the density at the nucleus by a straight line that is fitted to the measured shifts of 12 sites. It misses those by nearly a fifth of their range, so the shift isn't given as a value."]}, "run_times": {"this_property": ["r²SCAN single point with electric field gradients (5 atoms, 5,250 k-points): 22 s on 16 vCPUs (Intel Xeon).", "r²SCAN single point with electric field gradients on a coarser k-mesh as a check (5 atoms, 2,304 k-points): 70 s on 4 vCPUs (Intel Xeon).", "r²SCAN single point (5 atoms, 1,080 k-points): 37 s on 4 vCPUs (AMD EPYC).", "Together these used 13 vCPU-minutes."]}}